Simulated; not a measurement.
{"formula": "Cu3(CO3)2(OH)2", "space_group": "P2_1/c", "property": "lattice thermal conductivity", "of": {"temperature_K": 300}, "method": {"name": "the phonons' Boltzmann equation with three-phonon, four-phonon and isotope scattering but none by spins, and wave-like tunnelling between branches, on forces from r²SCAN", "program": "The DFT code, and phono3py 4.13, with our own scripts for the force constants, the four-phonon rates and the isotopes' scattering", "known_error": "In our test of r²SCAN near 300 K on 44 crystals that are bonded in three dimensions, it lay typically 13% above single crystals' measured values and 50% above polycrystals', and one in ten was off by a factor of 2. None of those was a metal or a magnet, or held hydrogen. Our first tests had four-phonon rates from the quartic constants alone. With this record's method, on r²SCAN's or r²SCAN+rVV10's forces from the DFT code, 68 crystals' conductivities near 300 K lay a median of 12% above their measured values, and missed them by a factor of 1.3 on average. Most of those have no molecular ion."}, "notes": ["The conductivity is a mean over directions, for the perfect lattice as it is at 0 K, whether or not that survives to this temperature.", "The force constants were fitted to the forces in 70 randomly displaced supercells, with Born charges found by perturbation theory with PBEsol+U, on the crystal as relaxed in that, with a U of 7 eV on Cu.", "The strongest bonds set the cubic forces' share, which says little of a loosely held atom.", "The carriers' medians are weighted by the heat that each mode carries, and that of the free path needn't be the product of the other two. These medians follow whichever modes still carry the heat, so more scattering can raise them.", "Branches are counted from the lowest at each wavevector.", "The phonons' mesh has 189 wavevectors, and a listed mode's share of the heat is that of all its equivalent wavevectors together. The modes nearest Γ also stand for the longer waves that the mesh misses, so their shares, and those of the lowest frequencies, depend on the mesh.", "Tunnelling between branches is in the conductivity, and is left out of the shares of the heat and of the medians.", "Hydrogen's zero-point motion is large, and its effect on the force constants is left out. In our test, r²SCAN gave LiH 1.5 times its measured conductivity, and NaH 3 times a pressed pellet's.", "An element's sites are numbered in the order in which the structure lists them.", "The heat capacity and the diffusivity too are the vibrations' alone.", "Wavevectors q are in the reciprocal axes of the conventional cell.", "The remaining notes are on the crystal's structure and ground state.", "r²SCAN can choose the wrong magnetic order, or give one to a crystal that really has none."], "caution": "The crystal's structure or ground state is in some doubt; see the notes after the results.", "values": {"conductivity_W_per_m_K": 4.4, "conductivity_by_axis_W_per_m_K": {"a": 4.5, "b": 4.2, "c": 4.4}, "principal_conductivities_W_per_m_K": [4.0, 4.2, 5.0], "isotopically_pure_conductivity_W_per_m_K": 4.4, "conductivity_in_100_nm_grains_W_per_m_K": 3.0, "conductivity_by_axis_within_one_100_nm_grain_W_per_m_K": {"a": 3.0, "b": 2.9, "c": 3.1}, "frequency_below_which_heat_is_carried_in_100_nm_grains_cm-1": {"50%": 62, "90%": 150}, "percent_of_heat_by_the_lowest_three_branches_in_100_nm_grains": 59, "lattice_thermal_diffusivity_mm2_per_s": 1.8, "isochoric_heat_capacity_MJ_per_m3_K": 2.44, "heat_carriers": {"median_free_path_nm": 34, "median_speed_km_per_s": 2.3, "median_lifetime_ps": 13, "percent_of_heat_capacity_that_carries_half_the_heat": 0.86}, "frequency_below_which_heat_is_carried_cm-1": {"50%": 48, "90%": 120}, "percent_of_heat_by_frequency_cm-1": {"0 to 20": 7, "20 to 40": 33, "40 to 60": 21, "60 to 80": 19, "80 to 100": 5, "100 to 120": 4, "120 to 140": 3, "140 to 160": 1, "160 to 180": 1, "over 180": 5}, "percent_of_heat_by_branch": {"1": 24, "2": 26, "3": 20, "4": 6, "5": 9, "6": 1, "7 to 90": 15}, "modes_that_carry_the_most_heat": [{"branch": 3, "at": "q = (1/9, 0, 0)", "equivalent_wavevectors": 2, "frequency_cm-1": 36, "speed_km_per_s": 5.3, "lifetime_ps": 45, "percent_of_heat": 6.3}, {"branch": 3, "at": "q = (0, 1/7, 0)", "equivalent_wavevectors": 2, "frequency_cm-1": 37, "speed_km_per_s": 4.4, "lifetime_ps": 36, "percent_of_heat": 4.1}, {"branch": 2, "at": "q = (1/9, 0, 0)", "equivalent_wavevectors": 2, "frequency_cm-1": 19, "speed_km_per_s": 3.3, "lifetime_ps": 68, "percent_of_heat": 3.6}, {"branch": 3, "at": "q = (1/9, 1/7, 0)", "equivalent_wavevectors": 4, "frequency_cm-1": 49, "speed_km_per_s": 4.0, "lifetime_ps": 18, "percent_of_heat": 2.9}, {"branch": 1, "at": "q = (0, 0, 1/3)", "equivalent_wavevectors": 2, "frequency_cm-1": 28, "speed_km_per_s": 3.0, "lifetime_ps": 33, "percent_of_heat": 2.5}, {"branch": 2, "at": "q = (1/9, 1/7, 0)", "equivalent_wavevectors": 4, "frequency_cm-1": 32, "speed_km_per_s": 3.0, "lifetime_ps": 26, "percent_of_heat": 2.4}, {"branch": 1, "at": "q = (1/9, 1/7, 0)", "equivalent_wavevectors": 4, "frequency_cm-1": 25, "speed_km_per_s": 2.3, "lifetime_ps": 39, "percent_of_heat": 2.1}, {"branch": 1, "at": "q = (0, 1/7, 0)", "equivalent_wavevectors": 2, "frequency_cm-1": 18, "speed_km_per_s": 2.2, "lifetime_ps": 72, "percent_of_heat": 2.0}], "heat_capacity_weighted_anharmonic_linewidth_percent_of_frequency": 1.8, "cubic_forces_at_classical_thermal_displacements_percent_of_harmonic": 14, "four_phonon_percent_of_heat_carrying_phonons_scattering": 8, "tunnelling_percent_of_conductivity": 6}, "structure": {"cell": {"a": 4.998, "b": 5.87, "c": 10.381, "beta": 92.6}, "sites": [["Cu", "2a", 0, 0, 0], ["Cu", "4e", 0.2528, -0.0003, 0.5838], ["H", "4e", 0.1786, 0.7003, 0.8718], ["C", "4e", 0.3315, 0.1946, 0.8185], ["O", "4e", 0.07, 0.6878, 0.9471], ["O", "4e", 0.1071, 0.0917, 0.8317], ["O", "4e", 0.433, 0.1996, 0.7077], ["O", "4e", 0.4505, 0.2103, 0.4168]], "relaxed_in": "r²SCAN", "starting_structure": "a measured one from the Crystallography Open Database"}, "ground_state": {"method": "r²SCAN", "program": "dft", "energy_above_hull_meV_per_atom": 0, "magnetic_order": "ferrimagnetic", "kind_of_order_is_decided_in_this_method": false}, "notes_on_the_results": {"notes": ["The isotopes' scattering is by Tamura's formula, with each atom's density of modes from our own sum over 11,111 wavevectors, in place of phono3py's widths.", "The four-phonon rates are our own sum of the golden rule. Beside the quartic constants, their amplitude has the cubic ones in second order, which cancel much of the quartic term where stiff bonds swing.", "Resonances, which the three-phonon rates already count, are subtracted from the four-phonon ones, and a rate that then falls below zero is set to zero.", "The direction of the lowest principal value lies 40° from c.", "The forces are those of the ferrimagnetic state that was calculated, at 0 K. Its spins then have less symmetry than the crystal, so the fit averages the force constants over their domains, and misses the harmonic forces by 1.1%. Heat that the spins carry is left out, and so is their scattering of phonons. That scattering would lower the lattice's part, above all where the spins are disordered. In our test at 300 K, MnF₂, MnO and MnTe, and NiO and Fe₂O₃ with a U, came out at 0.7 to 1.4 times their measured conductivities, but Cr₂O₃ at 3.4 times.", "The conductivity along c may not be converged, since the mesh of phonons has no more wavevectors along c than the coarser one that checks it.", "The conductivity would be 8% higher without four-phonon scattering, and unchanged in the relaxation-time approximation.", "Our own correction for the longest sound waves, which phono3py's mesh samples poorly, gives 16% of the conductivity.", "The grains' walls are taken to scatter every phonon. The conductivity in grains includes 0.27 W/(m K) of tunnelling, which was calculated again with the walls' scattering added to the modes' widths. The values by axis within one grain include tunnelling.", "Tunnelling isn't calculated again for the mean values without four-phonon scattering and with one isotope of each element, but is held at 0.27 W/(m K).", "By the fitted force constants, the lowest optical mode at Γ is 61 cm⁻¹, moving the atoms mostly along a, with 62% of its kinetic energy on Cu (39% on Cu2 and 23% on Cu1) and 34% on O (16% on O4 and 11% on O1); and the lowest mode of the waves that double the cell, at q = (0, 0, 1/2), is 40 cm⁻¹, moving the atoms mostly along a, with 57% of its kinetic energy on Cu (37% on Cu2 and 19% on Cu1) and 37% on O (11% on O4). A mode can be low because its atoms are heavy, so these shares needn't show which atom is held most loosely.", "A separate calculation of its harmonic spectrum, by frozen waves, found no imaginary mode at its own wavevectors.", "The remaining notes are on the crystal's structure and ground state.", "The magnetic order is undecided, since the lowest states are too close to rank with confidence.", "The gap depends on the order: in r²SCAN and on the same k-points, another state, with opposed spins and no net moment, has a gap that is 0.10 eV wider.", "In its magnetic order, a distortion shifts atoms by up to 0.01 Å, which is averaged out in the structure that is given.", "Without a U, the gap in r²SCAN of a compound with moments on an open d shell can be several times too narrow."]}, "run_times": {"this_property": ["Drawing of randomly displaced supercells: 3 s on 4 vCPUs (AMD EPYC).", "r²SCAN single point, 74 runs (spin-polarised): from 22 s (90 atoms, 12 k-points) to 2.0 min (150 atoms, 12 k-points) on 16 vCPUs, summing to 64 min.", "PBEsol+U single point, 2 runs (30 atoms, 36 k-points, spin-polarised): 26 to 28 s each on 4 vCPUs (AMD EPYC).", "PBEsol+U single point (30 atoms, 140 k-points, spin-polarised): 39 s on 16 vCPUs (AMD EPYC).", "PBEsol+U search for the lowest filling of the orbitals (30 atoms, 8 k-points, spin-polarised, light settings): 23 s on 4 vCPUs (AMD EPYC).", "PBEsol+U relaxation (30 atoms, 36 k-points, spin-polarised, 8 steps): 30 s on 16 vCPUs (AMD EPYC).", "PBEsol+U single point with band energies, 3 runs (30 atoms, 140 k-points, spin-polarised): from 33 s (bands at 10 k-points) to 44 s (bands at 75 k-points) on 16 vCPUs (AMD EPYC), summing to 1.9 min.", "PBEsol+U DFPT permittivity and Born charges with their ground state (30 atoms, 48 k-points, further k-points of its own for the field's response, spin-polarised): 68 s on 16 vCPUs (AMD EPYC).", "phono3py and our own script, phonon Boltzmann transport with three-phonon scattering and randomly sampled four-phonon processes, after a fit of force constants to given forces (30 atoms, 189 three-phonon q-points): 43 min on 16 vCPUs (AMD EPYC).", "Together these used 30 vCPU-hours."]}}